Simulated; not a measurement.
{"formula": "ZrCu6Al6", "space_group": "Immm", "property": "Bader charges", "method": {"name": "r²SCAN, with Bader's analysis of the density", "program": "our DFT code", "known_error": "In our tests on over 100 crystals, our DFT code's and VASP's mean charges of an element differed by 0.01 e in the median, and by about 0.3 e at most, in perchlorates, where our DFT code's match a calculation with all the electrons."}, "notes": ["Sites are numbered by element in the order of the structure's list, and are given only where an element's atoms differ by 0.05 e or more.", "A Bader charge is not an oxidation state: in a salt it's usually smaller, and in an alloy it also counts how the atoms share the space.", "Our own script averages the atoms' charges, and gives any maximum of the density on a bond between two like atoms of a non-metal or metalloid to those atoms.", "Electrons between the atoms, as in an electride, count as an atom's unless the density has a maximum there."], "structure": {"cell": {"a": 5.012, "b": 8.417, "c": 8.516}, "sites": [["Zr", "2a", 0, 0, 0], ["Cu", "4h", 0, 0.2653, 0.5], ["Cu", "8k", 0.25, 0.25, 0.25], ["Al", "4g", 0, 0.3434, 0], ["Al", "4i", 0, 0, 0.3444], ["Al", "4j", 0.5, 0, 0.1874]], "relaxed_in": "r²SCAN", "starting_structure": "a calculated one, made by putting other elements into a structure from the Materials Project or the Crystallography Open Database and relaxing it with the learned potential PET-OMat"}, "values": {"mean_charges_e": {"Zr": 1.3, "Cu": -1.16, "Al": 0.94}, "charges_of_unlike_sites_e": {"Cu1": -1.03, "Cu2": -1.22, "Al1": 0.77, "Al2": 0.97, "Al3": 1.09}, "mean_basin_volumes_Å3": {"Zr": 15.7, "Cu": 16.4, "Al": 10.9}}, "ground_state": {"method": "r²SCAN", "program": "our DFT code", "energy_above_hull_meV_per_atom": 0, "magnetic_order": "none"}, "run_times": {"this_property": ["Our DFT code, r²SCAN single point with Bader charges (13 atoms, 500 k-points): 15 s on 16 vCPUs (AMD EPYC)."]}}